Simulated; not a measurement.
{"formula": "SrNi4Ge4", "space_group": "I4/m", "property": "plasma frequency and Fermi velocity", "method": {"name": "r²SCAN", "program": "The DFT code and BoltzTraP2 26.3.1", "known_error": "In our tests on 28 metals, its plasma frequencies missed the measured ones by 13% in the median and were mostly too high, most of all in the magnets Fe and FeSn, at 1.7 and 2.6 times the measured."}, "notes": ["BoltzTraP2 interpolated the bands from 11706 irreducible k-points. The sums over the Fermi surface are at 300 K, without spin–orbit coupling. The plasma frequency is Drude's, unscreened. All electrons are taken to have one mean free path λ, which isn't calculated. Correlations that make electrons heavier are left out."], "values": {"plasma_frequency_eV": 2.09, "rms_fermi_velocity_1e5_m_per_s": 4.05, "resistivity_times_mean_free_path_1e-16_ohm_m2": 50.8, "lowest_plasma_frequency_eV": 1.88, "highest_plasma_frequency_eV": 2.45, "resistivity_times_mean_free_path_along_best_axis_1e-16_ohm_m2": 39.4, "resistivity_times_mean_free_path_along_worst_axis_1e-16_ohm_m2": 59.3}, "structure": {"cell": {"a": 8.171, "c": 4.46}, "sites": [["Sr", "2a", 0, 0, 0], ["Ni", "8h", 0.1869, 0.3303, 0], ["Ge", "8h", 0.1277, 0.6129, 0]], "relaxed_in": "r²SCAN", "starting_structure": "a calculated one from the Alexandria database"}, "ground_state": {"method": "r²SCAN", "program": "dft", "energy_above_hull_meV_per_atom": 92, "magnetic_order": "none"}, "notes_on_the_results": {"notes": ["The plasma frequency is 1.88 eV in the ab plane and 2.45 along c, with a root mean square of 2.09. On their own k-mesh, these sums have 0.17 states per eV and atom at the Fermi level.", "The resistivity times λ is 59.3 × 10⁻¹⁶ Ω m² in the ab plane and 39.4 along c, with a harmonic mean of 50.8."]}, "run_times": {"this_property": ["r²SCAN single point with band energies (9 atoms, 320 k-points, bands at 96 k-points): 31 s on 4 vCPUs (Intel Xeon).", "r²SCAN single point with band energies, 19 runs (9 atoms, 320 k-points): from 8 s (bands at 320 k-points) to 49 s (bands at 1,463 k-points) on 16 vCPUs, summing to 7.2 min.", "BoltzTraP2, band interpolation and Boltzmann transport, 4 runs (9 atoms, 5 bands): from 2 s (180 irreducible k-points) to 8 s (1,334 irreducible k-points) on 4 vCPUs (AMD EPYC), summing to 16 s.", "BoltzTraP2, band interpolation and Boltzmann transport, 2 runs (9 atoms, 5 bands): 86 s (4,209 irreducible k-points) and 11 min (11,706 irreducible k-points) on 32 vCPUs (AMD EPYC).", "Together these used 8.5 vCPU-hours."]}}